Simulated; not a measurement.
{"formula": "NiTa2O6", "space_group": "P4_2/mnm", "property": "shifts of the vibrations at Γ with pressure", "method": {"name": "harmonic modes at Γ, from force constants by displacements in r²SCAN+U, in cells with 2% less and more volume, with the shape and atoms relaxed, in the same magnetic order", "program": "The DFT code, with our own scripts for the modes and their slopes", "known_error": "We haven't tested a magnet's slopes against measurement, but in 14 insulators without moments, half of 62 measured slopes, all under 10 cm⁻¹ per GPa, were met within 0.4."}, "notes": ["A Grüneisen parameter is −d ln ν/d ln V, and a slope is that times the frequency over the bulk modulus, both at zero pressure and 0 K.", "Under 50 cm⁻¹ neither a Grüneisen parameter nor a slope counts as a value, since a small error in the forces can change them much.", "In our tests, two codes' Grüneisen parameters differed by up to 0.15 for lines above 170 cm⁻¹, and mostly by up to 0.4 for those from 90 to 150, and none under 90 was compared. For a line near 90 cm⁻¹ that pressure softens fast, they were −5.9 and −4.4.", "Polar modes are taken at their transverse frequencies.", "The magnetic order lowers the symmetry, and so splits some lines. Their means are given.", "The values leave out spin–orbit coupling.", "The remaining notes are on the crystal's structure and ground state.", "In our tests on oxides of divalent Mn or Ni, the gap in r²SCAN with a U was mostly too narrow, by up to 1.8 eV.", "r²SCAN+U can choose the wrong magnetic order, or give one to a crystal that really has none."], "structure": {"cell": {"a": 4.73, "c": 9.114}, "sites": [["Ni", "2a", 0, 0, 0], ["Ta", "4e", 0, 0, 0.3314], ["O", "4f", 0.31, 0.31, 0], ["O", "8j", 0.2971, 0.2971, 0.3255]], "relaxed_in": "r²SCAN+U (U = 2.4 eV on Ni)", "starting_structure": "a measured one from the Crystallography Open Database"}, "values": {"highest_mode_slope_cm-1_per_GPa": 4.3, "highest_mode_gruneisen_parameter": 1.02, "least_gruneisen_parameter_of_modes_from_50_cm-1": -5.6, "modes": [{"frequency_cm-1": 27, "symmetry": "Eg", "allowed_in": "Raman", "gruneisen_parameter": null, "slope_cm-1_per_GPa": null, "kinetic_energy_and_motion": "Ta 99%"}, {"frequency_cm-1": 124, "symmetry": "B1u", "allowed_in": "neither Raman nor infrared", "gruneisen_parameter": 0.3, "slope_cm-1_per_GPa": 0.2, "kinetic_energy_and_motion": "Ta 79%, Ni 16%"}, {"frequency_cm-1": 135, "symmetry": "B1g", "allowed_in": "Raman", "gruneisen_parameter": -5.6, "slope_cm-1_per_GPa": -3.6, "kinetic_energy_and_motion": "O 100%"}, {"frequency_cm-1": 139, "symmetry": "Eu", "allowed_in": "infrared", "gruneisen_parameter": 0.4, "slope_cm-1_per_GPa": 0.3, "kinetic_energy_and_motion": "Ni 51%, Ta 42%"}, {"frequency_cm-1": 178, "symmetry": "Eg", "allowed_in": "Raman", "gruneisen_parameter": 0.28, "slope_cm-1_per_GPa": 0.2, "kinetic_energy_and_motion": "Ta 75%, O 25%"}, {"frequency_cm-1": 195, "symmetry": "Eu", "allowed_in": "infrared", "gruneisen_parameter": 2.59, "slope_cm-1_per_GPa": 2.4, "kinetic_energy_and_motion": "Ni 59%, Ta 26%, O 15%"}, {"frequency_cm-1": 211, "symmetry": "A1u", "allowed_in": "neither Raman nor infrared", "gruneisen_parameter": -1.25, "slope_cm-1_per_GPa": -1.3, "kinetic_energy_and_motion": "O 100%"}, {"frequency_cm-1": 214, "symmetry": "B2g", "allowed_in": "Raman", "gruneisen_parameter": 1.2, "slope_cm-1_per_GPa": 1.2, "kinetic_energy_and_motion": "Ta 86%"}, {"frequency_cm-1": 223, "symmetry": "A2g", "allowed_in": "neither Raman nor infrared", "gruneisen_parameter": -1.05, "slope_cm-1_per_GPa": -1.1, "kinetic_energy_and_motion": "O 100%"}, {"frequency_cm-1": 239, "symmetry": "Eg", "allowed_in": "Raman", "gruneisen_parameter": 1.25, "slope_cm-1_per_GPa": 1.4, "kinetic_energy_and_motion": "O 80%, Ta 20%"}, {"frequency_cm-1": 240, "symmetry": "Eu", "allowed_in": "infrared", "gruneisen_parameter": 3.09, "slope_cm-1_per_GPa": 3.5, "kinetic_energy_and_motion": "Ni 41%, O 30%, Ta 28%"}, {"frequency_cm-1": 241, "symmetry": "A1g", "allowed_in": "Raman", "gruneisen_parameter": 0.65, "slope_cm-1_per_GPa": 0.8, "kinetic_energy_and_motion": "Ta 98%"}, {"frequency_cm-1": 245, "symmetry": "Eu", "allowed_in": "infrared", "gruneisen_parameter": 0.96, "slope_cm-1_per_GPa": 1.1, "kinetic_energy_and_motion": "O 45%, Ni 35%, Ta 20%"}, {"frequency_cm-1": 246, "symmetry": "A2u", "allowed_in": "infrared", "gruneisen_parameter": 1.34, "slope_cm-1_per_GPa": 1.6, "kinetic_energy_and_motion": "Ni 67%, Ta 24%"}, {"frequency_cm-1": 249, "symmetry": "B1u", "allowed_in": "neither Raman nor infrared", "gruneisen_parameter": 1.47, "slope_cm-1_per_GPa": 1.8, "kinetic_energy_and_motion": "Ni 80%, Ta 15%"}, {"frequency_cm-1": 279, "symmetry": "A2u", "allowed_in": "infrared", "gruneisen_parameter": 3.04, "slope_cm-1_per_GPa": 4.1, "kinetic_energy_and_motion": "O 72%, Ni 22%; stretches Ta–O and Ni–O"}, {"frequency_cm-1": 314, "symmetry": "Eu", "allowed_in": "infrared", "gruneisen_parameter": 0.15, "slope_cm-1_per_GPa": 0.2, "kinetic_energy_and_motion": "O 98%"}, {"frequency_cm-1": 332, "symmetry": "B1g", "allowed_in": "Raman", "gruneisen_parameter": 0.46, "slope_cm-1_per_GPa": 0.7, "kinetic_energy_and_motion": "O 100%"}, {"frequency_cm-1": 398, "symmetry": "B2u", "allowed_in": "neither Raman nor infrared", "gruneisen_parameter": -0.16, "slope_cm-1_per_GPa": -0.3, "kinetic_energy_and_motion": "O 100%"}, {"frequency_cm-1": 415, "symmetry": "Eg", "allowed_in": "Raman", "gruneisen_parameter": 1.85, "slope_cm-1_per_GPa": 3.7, "kinetic_energy_and_motion": "O 94%; stretches Ni–O"}, {"frequency_cm-1": 420, "symmetry": "B1u", "allowed_in": "neither Raman nor infrared", "gruneisen_parameter": 2.04, "slope_cm-1_per_GPa": 4.1, "kinetic_energy_and_motion": "O 96%; stretches Ni–O and Ta–O"}, {"frequency_cm-1": 429, "symmetry": "A2g", "allowed_in": "neither Raman nor infrared", "gruneisen_parameter": 0.16, "slope_cm-1_per_GPa": 0.3, "kinetic_energy_and_motion": "O 100%"}, {"frequency_cm-1": 436, "symmetry": "Eu", "allowed_in": "infrared", "gruneisen_parameter": 1.87, "slope_cm-1_per_GPa": 3.9, "kinetic_energy_and_motion": "O 94%; stretches Ni–O"}, {"frequency_cm-1": 443, "symmetry": "Eg", "allowed_in": "Raman", "gruneisen_parameter": 1.36, "slope_cm-1_per_GPa": 2.9, "kinetic_energy_and_motion": "O 100%; stretches Ta–O"}, {"frequency_cm-1": 480, "symmetry": "A1g", "allowed_in": "Raman", "gruneisen_parameter": 1.49, "slope_cm-1_per_GPa": 3.4, "kinetic_energy_and_motion": "O 99%; stretches Ni–O"}, {"frequency_cm-1": 509, "symmetry": "Eu", "allowed_in": "infrared", "gruneisen_parameter": 1.89, "slope_cm-1_per_GPa": 4.6, "kinetic_energy_and_motion": "O 93%; stretches Ta–O"}, {"frequency_cm-1": 536, "symmetry": "B2g", "allowed_in": "Raman", "gruneisen_parameter": 1.49, "slope_cm-1_per_GPa": 3.8, "kinetic_energy_and_motion": "O 94%; stretches Ni–O"}, {"frequency_cm-1": 548, "symmetry": "A2u", "allowed_in": "infrared", "gruneisen_parameter": 1.46, "slope_cm-1_per_GPa": 3.8, "kinetic_energy_and_motion": "O 100%; stretches Ta–O"}, {"frequency_cm-1": 572, "symmetry": "Eg", "allowed_in": "Raman", "gruneisen_parameter": 1.3, "slope_cm-1_per_GPa": 3.6, "kinetic_energy_and_motion": "O 100%; stretches Ta–O"}, {"frequency_cm-1": 575, "symmetry": "Eu", "allowed_in": "infrared", "gruneisen_parameter": 1.63, "slope_cm-1_per_GPa": 4.5, "kinetic_energy_and_motion": "O 100%; stretches Ta–O"}, {"frequency_cm-1": 629, "symmetry": "B1u", "allowed_in": "neither Raman nor infrared", "gruneisen_parameter": 2.03, "slope_cm-1_per_GPa": 6.1, "kinetic_energy_and_motion": "O 100%; stretches Ta–O"}, {"frequency_cm-1": 643, "symmetry": "A1g", "allowed_in": "Raman", "gruneisen_parameter": 2.0, "slope_cm-1_per_GPa": 6.2, "kinetic_energy_and_motion": "O 100%; stretches Ta–O"}, {"frequency_cm-1": 688, "symmetry": "B2g", "allowed_in": "Raman", "gruneisen_parameter": 1.11, "slope_cm-1_per_GPa": 3.6, "kinetic_energy_and_motion": "O 94%; stretches Ta–O and Ni–O"}, {"frequency_cm-1": 690, "symmetry": "A1g", "allowed_in": "Raman", "gruneisen_parameter": 1.18, "slope_cm-1_per_GPa": 3.9, "kinetic_energy_and_motion": "O 99%; stretches Ta–O and Ni–O"}, {"frequency_cm-1": 699, "symmetry": "B1u", "allowed_in": "neither Raman nor infrared", "gruneisen_parameter": 0.63, "slope_cm-1_per_GPa": 2.1, "kinetic_energy_and_motion": "O 95%; stretches Ta–O"}, {"frequency_cm-1": 862, "symmetry": "A2u", "allowed_in": "infrared", "gruneisen_parameter": 1.0, "slope_cm-1_per_GPa": 4.1, "kinetic_energy_and_motion": "O 100%; stretches Ta–O"}, {"frequency_cm-1": 886, "symmetry": "B2g", "allowed_in": "Raman", "gruneisen_parameter": 1.02, "slope_cm-1_per_GPa": 4.3, "kinetic_energy_and_motion": "O 99%; stretches Ta–O"}], "bulk_modulus_GPa": 209, "percent_change_of_axes_for_1_percent_of_volume": {"a": 0.39, "c": 0.22}}, "ground_state": {"method": "r²SCAN+U", "program": "dft", "energy_above_hull_meV_per_atom": 0, "magnetic_order": "antiferromagnetic"}, "notes_on_the_results": {"notes": ["A separate calculation of its harmonic spectrum, by frozen waves, found no imaginary mode at its own wavevectors."]}, "run_times": {"this_property": ["r²SCAN+U relaxation in a fixed cell, 6 runs (36 atoms, 90 k-points, spin-polarised): from 71 s (2 steps) to 3.2 min (5 steps) on 16 vCPUs, summing to 13 min.", "r²SCAN+U finite-difference Γ-point phonons with their ground state, 3 runs (36 atoms, 24 k-points, spin-polarised): 36 to 41 min each on 16 vCPUs (AMD EPYC), summing to 1.9 h.", "Together these used 34 vCPU-hours."]}}